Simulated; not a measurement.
{"formula": "V11Fe", "space_group": "Immm", "property": "magnetic ground state among collinear orders", "method": {"name": "r²SCAN", "program": "dft", "known_error": "On metals of V to Ni other than oxides and halides in our tests, it told rightly whether a magnet has a net moment or is an antiferromagnet in 82 of 96, made strong magnets' net moments 14% too large on average, and gave moments to 13 of 22 that have no magnetic order. Its competing phases and elements may have used any of our builds. Put on one zero, their energies agreed within 0.13 meV per atom in nine of ten, but about one magnetic run in fifty ended in another state."}, "notes": ["The moments are spins alone, and a site's is that within a sphere whose radius is about 0.4 of its atom's shortest bond.", "A label such as V1 counts that element's sites, in the structure's order.", "Moments that are too large can reverse the polarisation's sign, as they do in iron.", "r²SCAN puts the magnetic metals Cr, Fe and Co too low in energy beside many of their compounds, so one that has been made can seem unstable, most of all where that element is among its competing phases.", "In our tests r²SCAN made most magnetic metals' net moments too large, a few by over half. A weak moment can be several times too large, and even a large one may not be real."], "caution": "Some of these results are doubtful; see the notes after them.", "values": {"magnetic_order": "ferrimagnetic", "kind_of_order_is_decided_in_this_method": true, "net_moment_μB_per_formula_unit": 2.28, "magnetisation_T": 0.17, "site_moments_μB": {"V1": -0.46, "V2": 0.71, "V3": -0.31, "V4": 0.64, "V5": 0.37, "Fe": -1.58}, "spin_polarisation_at_fermi_level_percent": -3, "list_of_orders": [{"order": "the ground state's order (spins opposed in all of the Fe–V2 pairs at 2.55 Å and all of the Fe–V4 pairs at 4.19 Å)", "energy_meV_per_magnetic_atom": 0}, {"order": "spins opposed in all of the Fe–V2 pairs at 2.55 Å (0.6 μB on only half of the V)", "energy_meV_per_magnetic_atom": 6.8}, {"order": "no moments", "energy_meV_per_magnetic_atom": 16.3}]}, "structure": {"cell": {"a": 4.189, "b": 5.949, "c": 12.594}, "sites": [["V", "2a", 0, 0, 0], ["V", "4h", 0, 0.2441, 0.5], ["V", "4i", 0, 0, 0.3306], ["V", "4j", 0.5, 0, 0.1657], ["V", "8l", 0, 0.253, 0.164], ["Fe", "2d", 0.5, 0, 0.5]], "relaxed_in": "r²SCAN", "starting_structure": "a guess, made by putting other elements into another crystal's structure, and relaxing or resizing it with learned potentials"}, "ground_state": {"method": "r²SCAN", "program": "dft", "energy_above_hull_meV_per_atom": 8}, "notes_on_the_results": {"notes": ["By their coarse meshes of k-points, the list's energies can be several meV off.", "The polarisation is averaged over about 0.1 eV, and is negative since it favours the minority spin.", "Spins are opposed in all of the Fe–V2 pairs at 2.55 Å and in none of the V2–V4 pairs at 2.58 Å.", "This is the lowest state found from 77 collinear starts. The list's distances and energies, per magnetic atom, are from rougher runs with fewer k-points, on the structure relaxed from parallel spins. Some spins of a parallel start turned over by themselves, so there is no relaxed parallel state to compare with. The atoms that count as magnetic here are 4/11 of the V and all of the Fe."]}}